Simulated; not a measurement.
{"formula": "Ni6SnSi", "space_group": "P4/mmm", "property": "orbital make-up of the electronic states", "method": {"name": "r²SCAN, with Löwdin's projections of the states", "program": "our DFT code", "known_error": "In our tests on 61 crystals, our DFT code and VASP agreed within 0.05 eV on a centre and 1 point on a share nine times in ten, but another choice of orbitals often changes a share by 10 to 60% of itself, and typically moves a centre by 0.1 eV, or by 0.3 for an early metal's d and 0.7 for a metal's p."}, "notes": ["Our DFT code projects the states on free atoms' orbitals, made orthogonal by Löwdin's method, and our own script averages over energy, so counts and shares are approximate.", "A shell's centre is the mean energy of the middle 80% of its filled states, over all its element's atoms, and its marks are the means around their 10% and 90% points. Its count includes its share of the bonds, so a formally empty shell has one too.", "Energies are from the Fermi level, and states are counted down to −12 eV, or −17 for Sn 5s, Sn 5p and Si 3p. A shell may have gaps between its marks, so its centre is a mean and needn't be a level. Weight in a distant band can pull a mark far out, and the centre too.", "Densities of states are of both spins, and are converged to about 5%, except beside narrow peaks and in dips. Those at the Fermi level are averaged over about 0.1 eV, so beside a steep edge they take in its tail.", "The rest of the states lies in shells that aren't named, such as most elements' outer s, or in no orbital, as between the atoms. Most metals' empty p shells aren't projected on, so their neighbours' counts and shares take in part of that weight.", "These states are calculated without spin–orbit coupling, which would split Sn 5p."], "caution": "The crystal's structure or ground state is in some doubt; see the notes after the results.", "values": {"filled_shells": {"Ni 3d": {"electrons_per_atom": 8.9, "centre_eV": -1.98, "lower_mark_eV": -3.9, "upper_mark_eV": -0.7}, "Sn 5s": {"electrons_per_atom": 1.5, "centre_eV": -8.59, "lower_mark_eV": -10.9, "upper_mark_eV": -2.8}, "Sn 5p": {"electrons_per_atom": 2.9, "centre_eV": -4.69, "lower_mark_eV": -7.6, "upper_mark_eV": -2.1}, "Si 3p": {"electrons_per_atom": 3.0, "centre_eV": -5.04, "lower_mark_eV": -7.3, "upper_mark_eV": -2.4}}, "states_at_the_fermi_level_per_eV_per_atom": 0.48, "mean_states_per_eV_per_atom_in_ranges_from_the_fermi_level": {"−1.5 to 0 eV": 2.01, "−0.3 to 0 eV": 0.83, "0 to 0.3 eV": 0.28, "0 to 1.5 eV": 0.43}, "shares_at_the_fermi_level_percent": {"Ni 3d": 95, "Sn 5p": 2, "Si 3p": 2, "the rest": 1}, "states_at_the_fermi_level_per_eV_per_atom_of_its_element": {"Ni 3d": 0.61, "Sn 5s": 0.003, "Sn 5p": 0.068, "Si 3p": 0.058}}, "structure": {"cell": {"a": 3.595, "c": 7.105}, "sites": [["Ni", "1a", 0, 0, 0], ["Ni", "1b", 0, 0, 0.5], ["Ni", "4i", 0, 0.5, 0.2704], ["Sn", "1c", 0.5, 0.5, 0], ["Si", "1d", 0.5, 0.5, 0.5]], "relaxed_in": "r²SCAN", "starting_structure": "a calculated one, made by putting other elements into a structure from the Materials Project or the Crystallography Open Database and relaxing it with the learned potential PET-OMat"}, "ground_state": {"method": "r²SCAN", "program": "our DFT code", "energy_above_hull_meV_per_atom": 15, "magnetic_order": "ferromagnetic", "kind_of_order_is_decided_in_this_method": false}, "notes_on_the_results": {"notes": ["Within 1.5 eV of the Fermi level the density of states, per eV and atom and averaged over about 0.1 eV, is highest (3.41) at −1.35 eV. It stays above half of that from −1.63 to −0.68 eV, which reaches beyond those 1.5 eV. Within 1.5 eV of the Fermi level it is lowest (0.23) at +0.20 eV.", "The remaining notes are on the crystal's structure and ground state.", "The magnetic order is undecided, since the lowest states are too close to rank with confidence. DFT often gives a metal weak moments that the real one lacks, so this one's may not be real."]}, "run_times": {"this_property": ["Our DFT code, r²SCAN single point with density of states (8 atoms, 500 k-points, 3,240-point k-mesh for the density of states, spin-polarised): 38 s on 16 vCPUs (AMD EPYC)."]}}